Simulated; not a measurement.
{"formula": "La2Pt4AgSn3", "space_group": "P-4m2", "property": "Bader charges", "method": {"name": "r²SCAN, with Bader's analysis of the density", "program": "our DFT code", "known_error": "In our tests on over 100 crystals, our DFT code's and VASP's mean charges of an element differed by 0.01 e in the median, and by about 0.3 e at most, in perchlorates, where our DFT code's match a calculation with all the electrons."}, "notes": ["Sites are numbered by element in the order of the structure's list, and are given only where an element's atoms differ by 0.05 e or more.", "A Bader charge is not an oxidation state: in a salt it's usually smaller, and in an alloy it also counts how the atoms share the space.", "Our own script averages the atoms' charges, and gives any maximum of the density on a bond between two like atoms of a non-metal or metalloid to those atoms.", "Electrons between the atoms, as in an electride, count as an atom's unless the density has a maximum there.", "The values leave out spin–orbit coupling."], "structure": {"cell": {"a": 4.551, "c": 10.817}, "sites": [["La", "2g", 0, 0.5, 0.254], ["Pt", "1a", 0, 0, 0], ["Pt", "1b", 0.5, 0.5, 0], ["Pt", "2g", 0, 0.5, 0.6351], ["Ag", "1c", 0.5, 0.5, 0.5], ["Sn", "1d", 0, 0, 0.5], ["Sn", "2g", 0, 0.5, 0.8731]], "relaxed_in": "r²SCAN", "starting_structure": "a calculated one from the Alexandria database"}, "values": {"mean_charges_e": {"La": 1.69, "Pt": -1.2, "Ag": -0.09, "Sn": 0.5}, "charges_of_unlike_sites_e": {"Pt1": -1.07, "Pt2": -1.1, "Pt3": -1.31, "Sn1": 0.36, "Sn2": 0.57}, "mean_basin_volumes_Å3": {"La": 22.7, "Pt": 25.2, "Ag": 18.8, "Sn": 19.6}}, "ground_state": {"method": "r²SCAN", "program": "our DFT code", "energy_above_hull_meV_per_atom": 56, "magnetic_order": "none"}, "run_times": {"this_property": ["Our DFT code, r²SCAN single point with Bader charges (10 atoms, 384 k-points): 45 s on 4 vCPUs (AMD EPYC)."]}}